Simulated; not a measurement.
{"formula": "MnRhPt3", "space_group": "Cmcm", "property": "magnetic ground state among collinear orders", "method": {"name": "r²SCAN", "program": "dft", "known_error": "On metals of V to Ni other than oxides and halides in our tests, it told rightly whether a magnet has a net moment or is an antiferromagnet in 82 of 96, made strong magnets' net moments 14% too large on average, and gave moments to 13 of 22 that have no magnetic order. Its competing phases and elements may have used any of our builds. Put on one zero, their energies agreed within 0.13 meV per atom in nine of ten, but about one magnetic run in fifty ended in another state."}, "notes": ["The moments are spins alone, and a site's is that within a sphere whose radius is about 0.4 of its atom's shortest bond.", "A label such as Pt1 counts that element's sites, in the structure's order.", "The values with spin–orbit coupling rest on a further run, with no atom moved and the spins started along c. All the others leave it out.", "Plain r²SCAN's moments in the antiferromagnetic metals that we tested were about right where the measured ones are large, but 1 to 2 μB too high where those are about 2 μB or less. Plain r²SCAN also gives moments, small or large, to many metals that have no magnetic order."], "caution": "Some of these results are doubtful; see the notes after them.", "structure": {"cell": {"a": 3.875, "b": 19.666, "c": 3.867}, "sites": [["Mn", "4c", 0, 0.1505, 0.25], ["Rh", "4c", 0, 0.3492, 0.25], ["Pt", "4c", 0, 0.5516, 0.25], ["Pt", "4c", 0, 0.7506, 0.25], ["Pt", "4c", 0, 0.9459, 0.25]], "relaxed_in": "r²SCAN", "starting_structure": "a calculated one from the Alexandria database"}, "values": {"magnetic_order": "antiferromagnetic", "kind_of_order_is_decided_in_this_method": true, "net_moment_μB_per_formula_unit": 0.0, "site_moments_μB": {"Mn": [3.97, -3.97], "Rh": [0.6, -0.6], "Pt1": [0.12, -0.12], "Pt3": [0.18, -0.18]}, "with_spin_orbit": {"sizes_of_spin_moments_μB": {"Mn": 3.96, "Rh": 0.55, "Pt": {"from": 0.0, "to": 0.15}}}, "without_it_on_the_same_k_points": {"sizes_of_spin_moments_μB": {"Mn": 3.98, "Rh": 0.61, "Pt": {"from": 0.0, "to": 0.18}}}, "list_of_orders": [{"order": "the ground state's order (spins opposed in none of the Mn–Mn pairs at 3.88 Å, all at 4.79 Å and all at 6.18 Å)", "energy_meV_per_magnetic_atom": -96}, {"order": "spins opposed in none of the Mn–Mn pairs at 3.88 Å, all at 4.79 Å and none at 6.18 Å", "energy_meV_per_magnetic_atom": -93}, {"order": "spins opposed in half of the Mn–Mn pairs at 3.88 Å, half at 4.79 Å and none at 6.18 Å", "energy_meV_per_magnetic_atom": -16.8}, {"order": "spins opposed in half of the Mn–Mn pairs at 3.88 Å, half at 4.79 Å and half at 6.18 Å", "energy_meV_per_magnetic_atom": -11.0}, {"order": "spins opposed in all of the Mn–Mn pairs at 3.88 Å, half at 4.79 Å and half at 6.18 Å", "energy_meV_per_magnetic_atom": -5.3}, {"order": "parallel spins", "energy_meV_per_magnetic_atom": 0}]}, "ground_state": {"method": "r²SCAN", "program": "dft", "energy_above_hull_meV_per_atom": 52}, "notes_on_the_results": {"notes": ["By their coarse meshes of k-points, the list's energies can be several meV off.", "Spins are parallel out to 3.87 Å, and opposed in all of the Mn–Mn pairs at 4.78 Å and in none at 5.47 Å. The spins form alternating (010) layers, 3.9 to 5.9 Å apart.", "This is the lowest state found from nine collinear starts. The list's distances and energies, per Mn, are from rougher runs with fewer k-points, on the structure relaxed from parallel spins. With the two compared states relaxed and with the full k-points, this state lies 97 meV per Mn below parallel spins. The list leaves out further states, from −8.6 up."]}}